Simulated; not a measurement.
{"formula": "Tb3Al2", "space_group": "P4_2/mnm", "property": "surface energy and work function", "of": {"face": "(1 0 1)", "termination": "Tb, with Al at 0.21 Å beneath it as cut"}, "method": {"name": "r²SCAN on a slab", "program": "our DFT code", "known_error": "In our r²SCAN tests on four faces of Fe and Ni, work functions were 0.25 to 1.0 eV too low, and Fe's mean surface energy matched measurement; other magnets' are untested."}, "notes": ["The slab was started in the crystal's magnetic order, and no other was tried at the face.", "The surface stress is rough: in our test on one face of a metal, it went from 0.8 to 1.9 N/m with the mesh and the thickness.", "The cut breaks 20.5 Tb–Tb (3.52 to 3.90 Å) and 17.2 Tb–Al (3.14 to 3.33 Å) bonds per nm², for the two new faces together.", "The slab is bare and stoichiometric. A learned potential (PET-OMat) chose its cut and starting positions, from which r²SCAN relaxed it. A reconstruction may have been missed, and no other thickness was tried.", "The remaining notes are on the crystal's structure and ground state.", "Tb is calculated as trivalent, with its 4f electrons held in the core, so their moment and levels are left out. Its PAW file is pslibrary's, regenerated with an added f projector that was set by agreement with VASP."], "caution": "The crystal's structure or ground state is in some doubt; see the notes after the results.", "values": {"surface_energy_J_per_m2": 1.07, "work_function_eV": 3.26, "tensile_surface_stress_averaged_over_directions_N_per_m": 1.0, "outer_atoms_move_out_from_slab_middle_A": {"Tb": -0.1}}, "structure": {"cell": {"a": 8.259, "c": 7.63}, "sites": [["Tb", "4d", 0, 0.5, 0.25], ["Tb", "4f", 0.1507, 0.1507, 0], ["Tb", "4g", 0.2975, 0.7025, 0], ["Al", "8j", 0.382, 0.382, 0.1936]], "relaxed_in": "r²SCAN", "starting_structure": "a calculated one from the Materials Project", "slab": {"atoms": 40, "thickness_A": 11.2, "surface_cell": {"a": 8.26, "b": 11.25, "gamma": 90.0}}}, "ground_state": {"method": "r²SCAN", "program": "our DFT code", "energy_above_hull_meV_per_atom": 18, "magnetic_order_without_4f_moments": "antiferromagnetic"}, "notes_on_the_results": {"notes": ["The remaining notes are on the crystal's structure and ground state.", "Only some starts reach its moments, and DFT often gives such a metal moments that the real one lacks, so this one's may not be real. In the real crystal, ordered 4f spins can induce such weak moments, and set their order."]}, "run_times": {"this_property": ["The learned potential PET-OMat, first guess at the structure, which DFT may not use (20 atoms): 15 s on 4 vCPUs (AMD EPYC).", "The learned potential PET-OMat, screening and relaxations of candidate slabs, 4 runs: from 48 s (at most 96 atoms, 1 face) to 4.5 min (at most 96 atoms, 13 faces) on 16 vCPUs (AMD EPYC), summing to 8.4 min.", "Our DFT code, r²SCAN relaxation in a fixed cell, 4 runs (spin-polarised, cell with vacuum): from 7.8 min (40 atoms, 20 k-points, 5 steps) to 32 min (80 atoms, 15 k-points, 6 steps) on 16 vCPUs (Intel Xeon), summing to 69 min.", "Our DFT code, r²SCAN single point, 8 runs (spin-polarised): from 2.6 min (20 atoms, 441 k-points) to 56 min (80 atoms, 32 k-points, cell with vacuum) on 16 vCPUs, summing to 2.4 h.", "Together these used 59 vCPU-hours.", "These runs were for 4 cuts of its faces together."]}}